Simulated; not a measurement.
{"formula": "Tb2O3", "space_group": "Ia-3", "property": "orbital make-up of the electronic states", "method": {"name": "r²SCAN, with Löwdin's projections of the states", "program": "our DFT code", "known_error": "In our tests on 61 crystals, our DFT code and VASP agreed within 0.05 eV on a centre and 1 point on a share nine times in ten, but another choice of orbitals often changes a share by 10 to 60% of itself, and typically moves a centre by 0.1 eV, or by 0.3 for an early metal's d and 0.7 for a metal's p."}, "notes": ["Our DFT code projects the states on free atoms' orbitals, made orthogonal by Löwdin's method, and our own script averages over energy, so counts and shares are approximate.", "A shell's centre is the mean energy of the middle 80% of its filled states, over all its element's atoms, and its marks are the means around their 10% and 90% points. Its count includes its share of the bonds, so a formally empty shell has one too.", "What a shell has below the lowest energy that is counted, as in the 2s bands of N, O and F, is left out, so its count can be short.", "Energies are from the valence-band top, and states are counted down to −12 eV. A shell may have gaps between its marks, so its centre is a mean and needn't be a level. Weight in a distant band can pull a mark far out, and the centre too.", "The shares of the highest filled and the lowest empty state are means over any states that are degenerate with them. Those within 0.3 eV can differ, since a flatter band nearby can outweigh that state.", "The d shell of Tb is wide enough to take in part of the neighbours' states, so its weight in the filled states can be too high.", "The remaining notes are on the crystal's structure and ground state.", "Tb is calculated as trivalent, with its 4f electrons held in the core, so their moment and levels are left out. Its PAW file is pslibrary's, regenerated with an added f projector that was set by agreement with VASP.", "Tb's filled 4f level can really lie above the anions' bands, and narrow the gap greatly.", "The gap in r²SCAN is usually too narrow, unless a real 4f level lies inside it."], "caution": "Some of these results are doubtful; see the notes after them.", "structure": {"cell": {"a": 10.676}, "sites": [["Tb", "8a", 0, 0, 0], ["Tb", "24d", 0.2822, 0, 0.25], ["O", "48e", 0.0989, 0.141, 0.6294]], "relaxed_in": "r²SCAN", "starting_structure": "a calculated one from the Materials Project"}, "values": {"filled_shells": {"Tb 5d": {"electrons_per_atom": 1.2, "centre_eV": -1.92, "lower_mark_eV": -2.7, "upper_mark_eV": -0.8}, "O 2p": {"electrons_per_atom": 4.9, "centre_eV": -1.33, "lower_mark_eV": -2.5, "upper_mark_eV": -0.3}}, "shares_within_0.3_eV_of_the_valence_band_top_percent": {"O 2p": 94, "Tb 5d": 3, "the rest": 3}, "shares_within_0.3_eV_of_the_conduction_band_bottom_percent": {"Tb 5d": 23, "O 2p": 9, "the rest": 69}, "shares_of_the_highest_filled_state_percent": {"O 2p": 96, "Tb 5d": 2, "the rest": 2}, "shares_of_the_lowest_empty_state_percent": {"Tb 5d": 19, "O 2p": 6, "the rest": 75}}, "ground_state": {"method": "r²SCAN", "program": "our DFT code", "energy_above_hull_meV_per_atom": 0, "magnetic_order_without_4f_moments": "none"}, "notes_on_the_results": {"notes": ["The rest of the states lies in shells that aren't named, such as most elements' outer s, or in no orbital, as between the atoms. At the conduction-band bottom it is so large that the named shells are a poor description. Most metals' empty p shells aren't projected on, so their neighbours' counts and shares take in part of that weight.", "The remaining notes are on the crystal's structure and ground state.", "Only estimates put some other structures of this formula higher, so one may still be lower. They rest partly on a stored DFT result in VASP's r²SCAN+rVV10, shifted by a fit to the scale of our DFT code's r²SCAN, and partly on a structure that a learned potential relaxed, and DFT didn't."]}, "run_times": {"this_property": ["Our DFT code, r²SCAN single point with density of states (40 atoms, 4×4×4 k-mesh, 8×8×8 k-mesh for the density of states): 63 s on 16 vCPUs (AMD EPYC)."]}}